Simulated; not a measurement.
{"formula": "Bi4GeTe6S", "space_group": "P-3m1", "property": "spin–orbit splittings at the band edges", "method": {"name": "r²SCAN with spin–orbit coupling", "program": "dft", "known_error": "In our tests on 11 semiconductors with no atom heavier than tellurium, r²SCAN's split-off energies were typically 5% under the measured ones (in Carrier and Wei, arXiv:cond-mat/0403409), while its gaps are usually too narrow, and its spin splittings have had only one test against measurement (Sakano et al., arXiv:1205.3005)."}, "notes": ["The bands, and so the gap, were made self-consistent with spin–orbit coupling, with no atom moved.", "The remaining notes are on the crystal's structure and ground state.", "Without spin–orbit coupling, the gap in r²SCAN+rVV10 of a compound of Pb, Bi or Po can be far wider than the real one, as it is in PbTe and Bi₂Te₃.", "With spin–orbit coupling a gap in r²SCAN+rVV10 is usually too narrow, so it needn't be nearer the real one than the gap without."], "values": {"r²SCAN_gap_without_the_coupling_eV": 0.62, "r²SCAN_gap_with_the_coupling_eV": 0.0}, "structure": {"cell": {"a": 4.302, "c": 24.113}, "sites": [["Bi", "2d", "1/3", "2/3", 0.1562], ["Bi", "2d", "1/3", "2/3", 0.4291], ["Ge", "1a", 0, 0, 0], ["Te", "2c", 0, 0, 0.229], ["Te", "2d", "1/3", "2/3", 0.6437], ["Te", "2d", "1/3", "2/3", 0.9312], ["S", "1b", 0, 0, 0.5]], "relaxed_in": "r²SCAN+rVV10", "starting_structure": "a calculated one, made by putting other elements into a structure from the Materials Project or the Crystallography Open Database and relaxing it with the learned potential PET-OMat"}, "ground_state": {"method": "r²SCAN+rVV10", "program": "dft", "energy_above_hull_meV_per_atom": 18, "magnetic_order": "none"}, "notes_on_the_results": {"notes": ["With the coupling any gap is under 0.05 eV in this functional, so there are no band edges to tell of."]}, "run_times": {"this_property": ["r²SCAN single point, 2 runs (12 atoms): 4 s (27 k-points) and 23 s (144 k-points) on 4 vCPUs (Intel Xeon).", "r²SCAN single point with band energies (12 atoms, 98 k-points, bands at 71 k-points): 12 s on 16 vCPUs (AMD EPYC).", "r²SCAN single point with band energies (12 atoms, 98 k-points, bands at 4 k-points): 8 s on 4 vCPUs (Intel Xeon 6975P-C).", "r²SCAN+SOC single point with band energies (12 atoms, 98 k-points, with a search for the band edges over many further k-points): 19 s on 16 vCPUs (AMD EPYC).", "Together these used 11 vCPU-minutes."]}}